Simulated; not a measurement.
{"material": "F-43m BN(110) on Im-3m W(110)", "what": "A dielectric film's permittivity, and the inverse capacitance of its ideal interface, calculated in r²SCAN+rVV10", "check_against_measurements": "The interface capacitance from this method failed its check against measurements, so it is only an ideal, abrupt interface's and shouldn't be taken for a real device's. On six measured capacitors it did worse than guessing, being about 60 m²/F too low for two of amorphous Al₂O₃, for which sapphire stood in, and from 7 too low to 9 too high for the others. The permittivities were far better than guessing, but also missed the bars that were set beforehand: the static one through a few crystals with soft modes, and the electronic one narrowly.", "cell": {"method": "Both lattices are from r²SCAN+rVV10 in VASP, and the electrode is strained to fit the film. This is the pair's smallest fit, whose faces needn't be those that would grow. The learned potential PET-MAD, with D3's dispersion, relaxed 32 placings and chose the endings and how the two lie. r²SCAN+rVV10 in our DFT code then relaxed the stack to 0.01 eV/Å, within any symmetry that it nearly had, and with the electrode's last 3 Å held where that potential left it. The DFT runs have no spin. It wasn't searched for unstable modes, and nothing tests whether the two would react.", "film": {"bulk_lattice_lengths_A": [3.611, 3.611, 3.611], "atoms": 102, "thickness_between_outer_atoms_A": 20.4, "plane_at_the_interface_before_relaxing": "3 B and 3 N"}, "electrode": {"bulk_lattice_lengths_A": [3.159, 3.159, 3.159], "atoms": 20, "thickness_between_outer_atoms_A": 9.0, "plane_at_the_interface_before_relaxing": "4 W", "strain_in_the_plane": "−1.0% and −1.0%"}, "shortest_distance_across": "2.10 Å, from the electrode's W to the film's N"}, "definitions": "The permittivity is along the film's normal. For a film of thickness t, 1/C per area is t/(ε ε₀) plus this one interface's inverse capacitance, and a capacitor's other interface adds its own. t counts from where the film would begin if all its atoms had the density of its middle, and each Å by which that plane is moved into the film adds 11.29/ε m²/F. A negative value only means that the film acts thinner than t. The added oxide thickness is the same quantity in Å of SiO₂. The electrode's imperfect screening is included. A small part of that, the Fermi level's rise within its bands, was worked out from its levels outside the program. Here t counts from 1.27 Å above the electrode's highest atom. Our DFT code's own output counts t from the input's dielectric_boundary, midway between the two sides, and lacks that small part, so it prints another value.", "with_relaxed_ions": {"method": "r²SCAN+rVV10, on 6×4 k-points with 0.15 eV of Gaussian smearing. A charged sheet over the film draws in 3×10¹² electrons per cm², and the values come from a straight line through the potential's change in the film. The ions relax in its field, at 0 K, with the film free along its normal and in shear but clamped in its plane. Constant forces cancel those that the first relaxation left.", "program": "Our DFT code (PAW, 500 eV)", "known_error": "The permittivity was a median of 4% from measurements at room temperature, on 39 crystals, but four of the five measured above 30 came out 18 to 110% too high. The inverse capacitance failed its check, and in trials on about 40 stacks a thicker film, a tighter relaxation or an electrode's finer k-mesh moved it by up to 0.8 m²/F, but for one that then fell into another structure.", "errors_from_the_lines_bend_and_any_leak_alone": {"permittivity": 0.03, "inverse_capacitance_m2_per_F": 0.07}, "static_permittivity": 7.13, "inverse_interface_capacitance_m2_per_F": -1.4, "added_oxide_thickness_A": -0.5}, "with_frozen_ions": {"method": "r²SCAN+rVV10, on 6×4 k-points with 0.15 eV of Gaussian smearing. A charged sheet over the film draws in 3×10¹² electrons per cm², and the values come from a straight line through the potential's change in the film. The ions are frozen.", "program": "Our DFT code (PAW, 500 eV)", "known_error": "The permittivity was 5% too high on average, against 36 measured crystals. This inverse capacitance wasn't compared with measurements. A k-mesh twice as fine moved it by up to 0.3 m²/F on ten electrodes. VASP repeated it within 0.5 on five of the six stacks that had a value in both codes.", "errors_from_the_lines_bend_and_any_leak_alone": {"permittivity": 0.02, "inverse_capacitance_m2_per_F": 0.1}, "electronic_permittivity": 4.47, "inverse_interface_capacitance_m2_per_F": -1.3, "added_oxide_thickness_A": -0.4}, "bulk_crystal": {"method": "The dielectric response of the film's bulk crystal in r²SCAN+rVV10, along the film's normal, at 0 K and in a fixed cell", "program": "our DFT code", "known_error": "Against measurements, the electronic value was 5% too high on average (41 crystals). The static one was a median of 5% off (43), but up to 60% too high where a mode is soft, and over three times too high in rutile.", "pressure_at_this_lattice_GPa": -1.2, "static_permittivity": 6.94, "electronic_permittivity": 4.47}, "structure": {"about": "As relaxed above. The first 102 atoms are the film's.", "cell_in_the_plane_A": [[2.553, 3.611], [-5.106, 3.611]], "symbols": "B N B N B N B N B N B N B N B N B N B N B N B N B N B N B N B N B N B N B N B N B N B N B N B N B N B N B N B N B N B N B N B N B N B N B N B N B N B N B N B N B N B N B N B N B N B N B N B N B N B N B N W W W W W W W W W W W W W W W W W W W W", "positions_A": "-2.57 3.38 37.07; -3.84 2.72 37.28; -1.29 5.36 36.06; -2.57 4.49 36.03; -2.57 7.17 34.71; -1.29 6.27 34.72; -1.29 5.37 33.46; -2.57 4.47 33.45; -2.57 7.18 32.18; -3.84 2.66 32.18; -1.29 5.37 30.90; -2.57 4.47 30.90; -2.57 7.18 29.63; -1.29 6.28 29.63; -1.29 5.37 28.35; -2.57 4.47 28.35; -2.57 3.57 27.08; -1.29 6.28 27.08; -1.29 5.37 25.80; -2.57 4.47 25.80; -2.57 7.18 24.53; -1.29 6.28 24.53; -1.29 5.37 23.25; -2.57 4.47 23.25; -2.57 3.57 21.98; -3.84 2.67 21.98; -1.29 5.37 20.71; -2.57 4.47 20.70; -2.57 3.56 19.43; -1.29 6.27 19.44; -1.29 5.36 18.16; -2.57 4.49 18.14; -2.58 3.51 16.94; -3.84 2.66 16.95; -2.57 6.99 37.07; 1.26 2.72 37.28; -3.84 5.36 36.06; -0.01 0.88 36.03; -0.01 3.56 34.71; 1.26 2.66 34.72; -3.84 5.37 33.46; -0.01 0.86 33.45; -0.01 3.57 32.18; 1.26 2.66 32.18; -3.84 5.37 30.90; -0.01 0.86 30.90; -0.01 3.57 29.63; 1.26 2.67 29.63; -3.84 5.37 28.35; -0.01 0.86 28.35; -5.12 3.57 27.08; 1.26 2.67 27.08; -3.84 5.37 25.80; -0.01 0.86 25.80; -0.01 3.57 24.53; 1.26 2.67 24.53; -3.84 5.37 23.25; -0.01 0.86 23.25; -5.12 3.57 21.98; 1.26 2.67 21.97; -3.84 5.37 20.70; -0.01 0.86 20.70; -5.12 3.57 19.43; 1.26 2.67 19.42; -3.84 5.37 18.14; -0.01 0.87 18.14; -2.52 7.14 16.91; 1.27 2.68 16.84; -0.01 3.38 37.07; -1.29 2.72 37.28; -1.29 1.75 36.06; -0.01 4.49 36.03; -2.57 3.56 34.71; -1.29 2.66 34.72; -1.29 1.76 33.46; -0.01 4.47 33.45; -2.57 3.57 32.18; -1.29 2.66 32.18; -1.29 1.76 30.90; -0.01 4.47 30.90; -2.57 3.57 29.63; -1.29 2.67 29.63; -1.29 1.76 28.35; -0.01 4.47 28.35; -0.01 3.57 27.08; -1.29 2.67 27.08; -1.29 1.76 25.80; -0.01 4.47 25.80; -2.57 3.57 24.53; -1.29 2.67 24.53; -1.29 1.76 23.25; -0.01 4.47 23.25; -0.01 3.57 21.98; -1.29 2.67 21.98; -1.29 1.76 20.70; -0.01 4.47 20.70; -0.01 3.56 19.43; -1.29 2.66 19.43; -1.29 1.75 18.14; -0.01 4.47 18.14; -0.04 3.51 16.94; -1.31 2.71 16.95; 1.25 3.91 6.00; -0.02 4.81 8.17; 1.25 3.91 10.44; -0.02 4.81 12.67; 1.28 3.87 14.94; -1.30 3.00 6.00; -2.58 3.91 8.17; -1.30 3.01 10.43; -2.59 3.91 12.67; -1.30 3.03 14.88; -1.30 5.71 6.00; -2.58 6.62 8.17; -1.30 5.71 10.43; -2.57 6.61 12.70; -1.30 5.69 14.90; -3.85 4.81 6.00; -0.02 2.10 8.17; -3.86 4.81 10.44; -0.02 2.10 12.69; -3.92 4.85 14.97"}, "run_times": ["structure search with the learned potential PET-MAD and D3 (122 atoms): 226 s on 16 vCPUs (Intel Xeon).", "r²SCAN+rVV10 relaxation of the stack in our DFT code (122 atoms): 282 s on 16 vCPUs (AMD EPYC).", "r²SCAN+rVV10 gating of the stack with frozen ions in our DFT code (122 atoms): 390 s on 16 vCPUs (AMD EPYC).", "r²SCAN+rVV10 gating of the stack with relaxed ions in our DFT code (122 atoms): 1,401 s on 16 vCPUs (AMD EPYC).", "r²SCAN+rVV10 dielectric response of the bulk crystal in our DFT code (2 atoms): 13 s on 16 vCPUs (AMD EPYC)."]}